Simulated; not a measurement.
{"formula": "Ga7AlAs8", "space_group": "F-43m", "property": "band gap under pressure", "method": {"name": "r²SCAN, from cells of slightly less and more volume with the shape and atoms relaxed, at 0 K", "program": "dft", "known_error": "In our tests of r²SCAN on nine mostly stiff crystals without moments, the gap's dE/d ln V was on average 1.0 eV from the measured one and its dE/dP 7 meV per GPa, though a soft crystal's error per GPa can be many times that."}, "structure": {"cell": {"a": 11.337}, "sites": [["Ga", "4a", 0, 0, 0], ["Ga", "24g", 0.0002, 0.25, 0.25], ["Al", "4b", 0.5, 0.5, 0.5], ["As", "16e", 0.3751, 0.3751, 0.3751], ["As", "16e", 0.875, 0.875, 0.875]], "relaxed_in": "r²SCAN", "starting_structure": "an ordered model of a disordered alloy, made by putting other elements into a structure from the Materials Project or the Crystallography Open Database and relaxing it with the learned potential PET-OMat"}, "values": {"gap_slope_with_pressure_meV_per_GPa": 104, "gap_slope_with_log_volume_eV": -7.56, "least_direct_gap_slope_with_log_volume_eV": null, "hydrostatic_bulk_modulus_GPa": 72.8}, "ground_state": {"method": "r²SCAN", "program": "dft", "energy_above_hull_meV_per_atom": 1, "band_gap_eV": 1.08, "magnetic_order": "none"}, "notes_on_the_results": {"notes": ["With 2% less and more volume (steps of 0.02 in ln V), and the shape and atoms relaxed, the pressure changes by +1.52 and −1.39 GPa, which is a bulk modulus of 72.8 GPa.", "The r²SCAN gap changes by +152 meV when squeezed and by −151 meV when stretched, so dE/d ln V is −7.56 eV and dE/dP is 103.8 meV per GPa.", "The least direct gap is given no slope, since the cell folds the bands of a smaller one.", "The remaining notes are on the crystal's structure and ground state.", "At its size, the gap in r²SCAN is typically 20 to 40% too narrow, by our tests, and can be under half the real one."]}, "run_times": {"this_property": ["r²SCAN relaxation in a fixed cell, 3 runs (16 atoms, 5×5×5 k-mesh): from 7 s to 9 s (both of those: 2 steps) on 16 vCPUs (AMD EPYC), summing to 23 s.", "r²SCAN single point with band energies, 3 runs (16 atoms, bands at 8 k-points): from 10 s (3×3×3 k-mesh) to 11 s (4×4×4 k-mesh) on 4 vCPUs (AMD EPYC), summing to 31 s.", "Together these used 8.2 vCPU-minutes."]}}